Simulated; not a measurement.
{"material": "amorphous Lu₂O₃ on GaAs", "family": "amorphous insulators on silicon, germanium and other cubic channels", "design": {"channel": "GaAs", "host": "Lu", "guest": null, "share": 0.5, "nitrogen": 0}, "what": "one periodic stack of amorphous Lu₂O₃ and GaAs(001), with two interfaces", "formula": "Ga48Lu50As40O87", "method": "A stack is periodic, with two abrupt interfaces on GaAs(001), and has no native oxide, interlayer, hydrogen or fixed charge. Both of the channel's faces end in Ga. The insulator has just enough extra anions to take the electrons of the faces' cut bonds. The insulator was melted and quenched between the faces by the learned potential PET-MAD, with every mass set to 25 u, under restraints that keep the channel whole, its back bonds free of anions, the anions apart and the film unpolarised. Then r²SCAN relaxed it for up to about eight steps at one k-point, with the channel's inner planes held, and lined up the two sides by the potentials at their atoms. The insulator's edges are medians over 6 cells of the glass alone, which PET-MAD quenched and r²SCAN relaxed. They are from PBE0 with 1/ε∞ of exact exchange, in one snapshot of PET-MAD's zero-point and 300 K vibrations. The channel's edges are HSE06's at r²SCAN's lattice, with the valence edge raised as spin–orbit coupling raises r²SCAN's. The code is our DFT code, but for the channel's lattice and spin–orbit shift and the glass's ε∞, which are VASP's.", "check_against_measurements": {"summary": "This method failed its check, against internal photoemission from one group on 12 channels and photoemission from seven groups on silicon. Between channels, a change in the insulator's conduction edge over the channel's valence edge was 0.68 eV off (root mean square), where 0.5 was allowed and predicting no change gives 0.70. A change of insulator was 0.69 eV off for electrons, against 0.64, and 0.87 for holes, against 0.92. Without silica, both were about twice as far off as predicting no change. Against internal photoemission, the conduction edges of insulators other than silica lay 0.5 eV too low on silicon, on average, and 0.5 eV too high on germanium. Barriers for holes were 0.7 eV too high on average, and Al₂O₃'s and HfO₂'s on silicon 0.9 to 2.3 eV too high. Nine of the alloy channels weren't compared, SiGe among them. The channel's gap, which the barrier for electrons subtracts, is unchecked, as are the density, the permittivity and the bonds.", "properties": {}}, "caveats": ["The potential feels no long-range field, and it sets where the ions near the interface end up, and so the interface's dipole. Melting eight pairs again in r²SCAN moved their mean barriers by up to 0.7 eV, and the standard errors leave that out.", "A stack has a gap if r²SCAN gives it over 0.3 eV at its one k-point. The others are averaged in, and the mean is unsound if they are the majority.", "By our own rule, a cell is partly crystallised if its cations' strongest Bragg peak is over half a perfect crystal's. Glassy ones have 0.15 to 0.4 of it, and some lie between.", "The hybrid's gaps of these glasses can miss those of real films by about 2 eV either way. Silica's is 9.9 eV against a measured 8.9 (Afanas'ev and Stesmans, 2000)."], "this_stack": {"electron_barrier_ev": 1.945, "hole_barrier_ev": 2.318, "r2scan_gap_at_one_k_point_ev": 1.845}, "mean_of_all_stacks": {"electron_barrier_ev": 1.903, "hole_barrier_ev": 2.36, "percent_with_a_gap": 100.0}, "partly_crystallised": false, "strongest_bragg_peak_of_the_cations": 0.218, "mean_atom_of_the_channel_faces": {"bonds_to_insulator_anions": 2.0, "bonds_to_insulator_cations": 0.125, "bonds_along_the_face": 0.0, "share_with_under_four_bonds": 0.0}, "largest_force_left_ev_angstrom": 0.078, "quench_ps": 14.4, "structure_from_learned_potential": {"lattice_angstrom": [[11.336, 0.0, 0.0], [0.0, 11.336, 0.0], [0.0, 0.0, 30.716]], "sites_fractional": [["Ga", 0.9695, 0.9919, 0.4613], ["Ga", 0.2841, 0.2828, 0.4595], ["Ga", 0.9896, 0.4751, 0.4606], ["Ga", 0.2878, 0.7775, 0.4493], ["Ga", 0.4982, 0.9967, 0.4585], ["Ga", 0.7882, 0.2553, 0.4517], ["Ga", 0.5121, 0.4752, 0.4691], ["Ga", 0.7921, 0.7588, 0.4723], ["As", 0.1307, 0.3724, 0.4143], ["As", 0.3772, 0.1284, 0.4145], ["As", 0.1243, 0.8793, 0.4155], ["As", 0.3937, 0.616, 0.4189], ["As", 0.631, 0.3695, 0.4147], ["As", 0.8833, 0.1158, 0.407], ["As", 0.6397, 0.8693, 0.4217], ["As", 0.8789, 0.623, 0.418], ["Ga", 0.0081, 0.2522, 0.3667], ["Ga", 0.2495, 0.0029, 0.3678], ["Ga", 0.9994, 0.7469, 0.3694], ["Ga", 0.2535, 0.5035, 0.3698], ["Ga", 0.5039, 0.2525, 0.3677], ["Ga", 0.7443, 0.9943, 0.3682], ["Ga", 0.5082, 0.753, 0.3712], ["Ga", 0.7497, 0.5029, 0.3698], ["As", 0.125, 0.125, 0.3229], ["As", 0.375, 0.375, 0.3229], ["As", 0.125, 0.625, 0.3229], ["As", 0.375, 0.875, 0.3229], ["As", 0.625, 0.125, 0.3229], ["As", 0.875, 0.375, 0.3229], ["As", 0.625, 0.625, 0.3229], ["As", 0.875, 0.875, 0.3229], ["Ga", 0.0, 0.0, 0.2768], ["Ga", 0.25, 0.25, 0.2768], ["Ga", 0.0, 0.5, 0.2768], ["Ga", 0.25, 0.75, 0.2768], ["Ga", 0.5, 0.0, 0.2768], ["Ga", 0.75, 0.25, 0.2768], ["Ga", 0.5, 0.5, 0.2768], ["Ga", 0.75, 0.75, 0.2768], ["As", 0.125, 0.375, 0.2307], ["As", 0.375, 0.125, 0.2307], ["As", 0.125, 0.875, 0.2307], ["As", 0.375, 0.625, 0.2307], ["As", 0.625, 0.375, 0.2307], ["As", 0.875, 0.125, 0.2307], ["As", 0.625, 0.875, 0.2307], ["As", 0.875, 0.625, 0.2307], ["Ga", 0.0, 0.25, 0.1845], ["Ga", 0.25, 0.0, 0.1845], ["Ga", 0.0, 0.75, 0.1845], ["Ga", 0.25, 0.5, 0.1845], ["Ga", 0.5, 0.25, 0.1845], ["Ga", 0.75, 0.0, 0.1845], ["Ga", 0.5, 0.75, 0.1845], ["Ga", 0.75, 0.5, 0.1845], ["As", 0.125, 0.125, 0.1384], ["As", 0.375, 0.375, 0.1384], ["As", 0.125, 0.625, 0.1384], ["As", 0.375, 0.875, 0.1384], ["As", 0.625, 0.125, 0.1384], ["As", 0.875, 0.375, 0.1384], ["As", 0.625, 0.625, 0.1384], ["As", 0.875, 0.875, 0.1384], ["Ga", 0.9936, 0.0072, 0.0914], ["Ga", 0.2475, 0.252, 0.093], ["Ga", 0.0014, 0.5065, 0.0915], ["Ga", 0.2531, 0.7431, 0.0915], ["Ga", 0.4963, 0.0043, 0.092], ["Ga", 0.7513, 0.2508, 0.0918], ["Ga", 0.4997, 0.5034, 0.0885], ["Ga", 0.7471, 0.7517, 0.0931], ["As", 0.1333, 0.3851, 0.0459], ["As", 0.3587, 0.1196, 0.0457], ["As", 0.1135, 0.8652, 0.0487], ["As", 0.3735, 0.6324, 0.0382], ["As", 0.6343, 0.3772, 0.0444], ["As", 0.869, 0.1269, 0.0419], ["As", 0.6204, 0.8746, 0.0471], ["As", 0.8811, 0.6432, 0.0451], ["Ga", 0.9889, 0.2811, 0.0039], ["Ga", 0.2416, 0.9612, 0.0007], ["Ga", 0.9796, 0.7864, 0.993], ["Ga", 0.276, 0.4756, 0.9931], ["Ga", 0.4875, 0.2536, 0.0066], ["Ga", 0.7482, 0.9749, 0.9964], ["Ga", 0.4804, 0.787, 0.9949], ["Ga", 0.7811, 0.501, 0.0023], ["Lu", 0.6485, 0.1521, 0.9102], ["Lu", 0.6598, 0.0855, 0.5517], ["O", 0.0987, 0.1306, 0.7438], ["O", 0.9931, 0.2442, 0.6589], ["O", 0.8329, 0.1088, 0.6922], ["Lu", 0.9418, 0.4136, 0.8223], ["Lu", 0.2198, 0.3937, 0.7521], ["Lu", 0.3999, 0.1891, 0.5599], ["O", 0.7601, 0.7387, 0.6168], ["Lu", 0.3543, 0.0589, 0.9271], ["Lu", 0.6036, 0.8727, 0.8944], ["O", 0.4148, 0.389, 0.9857], ["Lu", 0.6404, 0.4508, 0.7301], ["Lu", 0.6507, 0.6206, 0.5672], ["O", 0.5074, 0.3661, 0.6955], ["O", 0.4632, 0.4914, 0.8707], ["O", 0.8144, 0.3816, 0.7104], ["O", 0.7138, 0.4571, 0.5955], ["O", 0.4366, 0.038, 0.7818], ["Lu", 0.0602, 0.1053, 0.8147], ["O", 0.5473, 0.5888, 0.6333], ["O", 0.4515, 0.7712, 0.778], ["Lu", 0.3425, 0.8945, 0.8154], ["Lu", 0.4633, 0.8853, 0.5519], ["Lu", 0.9366, 0.0697, 0.6374], ["O", 0.5364, 0.0138, 0.6022], ["O", 0.0868, 0.5289, 0.5042], ["O", 0.891, 0.9174, 0.9731], ["Lu", 0.8587, 0.9065, 0.8392], ["O", 0.7357, 0.1839, 0.5006], ["Lu", 0.7045, 0.6749, 0.8119], ["Lu", 0.3695, 0.1604, 0.8298], ["O", 0.5721, 0.263, 0.5629], ["Lu", 0.5515, 0.9193, 0.7437], ["Lu", 0.94, 0.2367, 0.7271], ["O", 0.8073, 0.6865, 0.5267], ["O", 0.2974, 0.2259, 0.8934], ["O", 0.0603, 0.2301, 0.952], ["O", 0.8756, 0.2753, 0.5749], ["Lu", 0.8145, 0.3785, 0.9148], ["O", 0.5544, 0.7139, 0.8565], ["Lu", 0.3323, 0.7058, 0.7244], ["O", 0.9672, 0.9169, 0.6789], ["O", 0.6241, 0.3056, 0.7741], ["O", 0.1621, 0.8435, 0.5249], ["O", 0.0789, 0.09, 0.5912], ["Lu", 0.2455, 0.4456, 0.5431], ["Lu", 0.0651, 0.7335, 0.7858], ["O", 0.0263, 0.3992, 0.7571], ["O", 0.6205, 0.5005, 0.5111], ["Lu", 0.3917, 0.9904, 0.6462], ["O", 0.2584, 0.7536, 0.8503], ["Lu", 0.9303, 0.7361, 0.656], ["O", 0.3821, 0.4464, 0.5881], ["Lu", 0.9672, 0.0713, 0.9371], ["O", 0.032, 0.7394, 0.9389], ["Lu", 0.1456, 0.4978, 0.6412], ["O", 0.7906, 0.0203, 0.6001], ["O", 0.0522, 0.0881, 0.4973], ["Lu", 0.0364, 0.2266, 0.5475], ["O", 0.1434, 0.3455, 0.5895], ["O", 0.4409, 0.9773, 0.876], ["O", 0.378, 0.9048, 0.9737], ["O", 0.7349, 0.8505, 0.7851], ["O", 0.4969, 0.0611, 0.694], ["Lu", 0.6642, 0.0734, 0.6603], ["O", 0.7918, 0.3143, 0.8419], ["O", 0.003, 0.7995, 0.5947], ["O", 0.2034, 0.008, 0.6607], ["O", 0.6573, 0.9925, 0.9476], ["Lu", 0.7079, 0.1562, 0.8085], ["O", 0.6611, 0.075, 0.7499], ["O", 0.2216, 0.0265, 0.8356], ["O", 0.8256, 0.189, 0.9249], ["Lu", 0.1847, 0.2135, 0.6449], ["O", 0.4943, 0.0668, 0.5122], ["Lu", 0.8169, 0.8541, 0.5649], ["O", 0.7386, 0.6184, 0.7117], ["Lu", 0.3758, 0.6435, 0.6094], ["O", 0.9901, 0.9083, 0.778], ["Lu", 0.4063, 0.6248, 0.8243], ["O", 0.8814, 0.121, 0.7851], ["Lu", 0.4929, 0.2094, 0.7371], ["Lu", 0.1311, 0.3381, 0.9031], ["Lu", 0.6134, 0.3992, 0.8368], ["Lu", 0.8282, 0.9635, 0.7375], ["O", 0.5406, 0.2217, 0.8531], ["Lu", 0.1691, 0.9144, 0.5952], ["Lu", 0.4237, 0.3537, 0.9172], ["O", 0.8839, 0.3649, 0.4828], ["O", 0.6801, 0.2534, 0.6436], ["Lu", 0.1294, 0.8484, 0.8908], ["O", 0.0799, 0.2825, 0.8379], ["O", 0.485, 0.7008, 0.5544], ["O", 0.5797, 0.5433, 0.7883], ["O", 0.221, 0.8319, 0.7555], ["O", 0.4652, 0.8106, 0.6889], ["O", 0.2813, 0.5656, 0.771], ["O", 0.3468, 0.2753, 0.7764], ["Lu", 0.9144, 0.541, 0.726], ["O", 0.3381, 0.8339, 0.6069], ["O", 0.9631, 0.5385, 0.6519], ["Lu", 0.5386, 0.3804, 0.6255], ["O", 0.8835, 0.387, 0.9813], ["O", 0.5545, 0.7412, 0.9454], ["O", 0.3749, 0.8888, 0.4792], ["O", 0.3733, 0.4013, 0.4866], ["O", 0.6253, 0.3727, 0.9147], ["O", 0.4888, 0.1833, 0.9501], ["Lu", 0.064, 0.6917, 0.54], ["Lu", 0.1164, 0.9564, 0.7208], ["O", 0.1733, 0.9917, 0.9443], ["O", 0.1905, 0.6027, 0.5787], ["Lu", 0.7301, 0.3537, 0.5376], ["O", 0.8948, 0.8779, 0.4929], ["O", 0.9789, 0.4663, 0.888], ["O", 0.7713, 0.5649, 0.946], ["O", 0.6549, 0.8959, 0.5359], ["O", 0.0156, 0.6992, 0.7188], ["O", 0.2409, 0.2294, 0.5154], ["O", 0.2486, 0.4562, 0.9341], ["O", 0.2647, 0.6224, 0.6672], ["O", 0.9998, 0.7639, 0.8511], ["O", 0.9966, 0.0023, 0.8745], ["Lu", 0.6056, 0.5882, 0.9099], ["Lu", 0.6349, 0.7256, 0.6703], ["O", 0.7086, 0.022, 0.8593], ["Lu", 0.8373, 0.3601, 0.6373], ["O", 0.7709, 0.7768, 0.8768], ["Lu", 0.2247, 0.0136, 0.5005], ["O", 0.9043, 0.5925, 0.7943], ["O", 0.3631, 0.1876, 0.6261], ["O", 0.7403, 0.5394, 0.8617], ["Lu", 0.9029, 0.6488, 0.8973], ["O", 0.6986, 0.8941, 0.6923], ["O", 0.3031, 0.0194, 0.5605], ["O", 0.206, 0.3654, 0.6851]]}, "structure_after_r2scan": {"lattice_angstrom": [[11.336, 0.0, 0.0], [0.0, 11.336, 0.0], [0.0, 0.0, 30.716]], "sites_fractional": [["Ga", 0.9732, 0.9829, 0.4613], ["Ga", 0.2858, 0.2873, 0.4585], ["Ga", 0.9835, 0.4603, 0.4621], ["Ga", 0.2618, 0.7658, 0.4622], ["Ga", 0.4912, 0.9876, 0.4573], ["Ga", 0.779, 0.2486, 0.4519], ["Ga", 0.5064, 0.4816, 0.4686], ["Ga", 0.7901, 0.7547, 0.4727], ["As", 0.1285, 0.3707, 0.4137], ["As", 0.3772, 0.1283, 0.4132], ["As", 0.1234, 0.8756, 0.4151], ["As", 0.3837, 0.6226, 0.4216], ["As", 0.6283, 0.3709, 0.4154], ["As", 0.882, 0.1129, 0.4085], ["As", 0.6373, 0.8646, 0.4217], ["As", 0.8812, 0.6189, 0.4195], ["Ga", 0.0047, 0.2484, 0.3671], ["Ga", 0.2463, 0.0003, 0.3681], ["Ga", 0.9987, 0.7462, 0.3698], ["Ga", 0.2544, 0.5053, 0.3709], ["Ga", 0.5054, 0.2542, 0.3675], ["Ga", 0.7434, 0.9925, 0.3688], ["Ga", 0.5024, 0.7497, 0.3722], ["Ga", 0.7495, 0.5019, 0.3703], ["As", 0.125, 0.125, 0.3229], ["As", 0.375, 0.375, 0.3229], ["As", 0.125, 0.625, 0.3229], ["As", 0.375, 0.875, 0.3229], ["As", 0.625, 0.125, 0.3229], ["As", 0.875, 0.375, 0.3229], ["As", 0.625, 0.625, 0.3229], ["As", 0.875, 0.875, 0.3229], ["Ga", 0.0, 0.0, 0.2768], ["Ga", 0.25, 0.25, 0.2768], ["Ga", 0.0, 0.5, 0.2768], ["Ga", 0.25, 0.75, 0.2768], ["Ga", 0.5, 0.0, 0.2768], ["Ga", 0.75, 0.25, 0.2768], ["Ga", 0.5, 0.5, 0.2768], ["Ga", 0.75, 0.75, 0.2768], ["As", 0.125, 0.375, 0.2307], ["As", 0.375, 0.125, 0.2307], ["As", 0.125, 0.875, 0.2307], ["As", 0.375, 0.625, 0.2307], ["As", 0.625, 0.375, 0.2307], ["As", 0.875, 0.125, 0.2307], ["As", 0.625, 0.875, 0.2307], ["As", 0.875, 0.625, 0.2307], ["Ga", 0.0, 0.25, 0.1845], ["Ga", 0.25, 0.0, 0.1845], ["Ga", 0.0, 0.75, 0.1845], ["Ga", 0.25, 0.5, 0.1845], ["Ga", 0.5, 0.25, 0.1845], ["Ga", 0.75, 0.0, 0.1845], ["Ga", 0.5, 0.75, 0.1845], ["Ga", 0.75, 0.5, 0.1845], ["As", 0.125, 0.125, 0.1384], ["As", 0.375, 0.375, 0.1384], ["As", 0.125, 0.625, 0.1384], ["As", 0.375, 0.875, 0.1384], ["As", 0.625, 0.125, 0.1384], ["As", 0.875, 0.375, 0.1384], ["As", 0.625, 0.625, 0.1384], ["As", 0.875, 0.875, 0.1384], ["Ga", 0.9923, 0.0071, 0.0917], ["Ga", 0.2465, 0.252, 0.093], ["Ga", 0.0006, 0.5065, 0.0916], ["Ga", 0.252, 0.7437, 0.0915], ["Ga", 0.4955, 0.0037, 0.0923], ["Ga", 0.7499, 0.2519, 0.0918], ["Ga", 0.498, 0.5033, 0.0887], ["Ga", 0.7464, 0.7521, 0.0933], ["As", 0.1293, 0.3827, 0.0465], ["As", 0.3548, 0.1157, 0.0468], ["As", 0.1082, 0.8619, 0.05], ["As", 0.3704, 0.6299, 0.0391], ["As", 0.6305, 0.3766, 0.0446], ["As", 0.8652, 0.1247, 0.043], ["As", 0.6171, 0.8722, 0.0482], ["As", 0.8796, 0.6423, 0.0459], ["Ga", 0.9838, 0.2774, 0.005], ["Ga", 0.235, 0.959, 0.0025], ["Ga", 0.9748, 0.7842, 0.9933], ["Ga", 0.2714, 0.4717, 0.9943], ["Ga", 0.4825, 0.2503, 0.0083], ["Ga", 0.7433, 0.9741, 0.9978], ["Ga", 0.4764, 0.7857, 0.9962], ["Ga", 0.7775, 0.5003, 0.0035], ["Lu", 0.6417, 0.1468, 0.9123], ["Lu", 0.6477, 0.0722, 0.5493], ["O", 0.0894, 0.1231, 0.7431], ["O", 0.9821, 0.2446, 0.6608], ["O", 0.8212, 0.105, 0.6935], ["Lu", 0.9312, 0.408, 0.8238], ["Lu", 0.2092, 0.3877, 0.7533], ["Lu", 0.3963, 0.1716, 0.5651], ["O", 0.7591, 0.7319, 0.6184], ["Lu", 0.3469, 0.0529, 0.9281], ["Lu", 0.5959, 0.8674, 0.895], ["O", 0.4093, 0.3851, 0.9879], ["Lu", 0.6287, 0.4429, 0.7319], ["Lu", 0.6433, 0.6162, 0.5663], ["O", 0.497, 0.3592, 0.6969], ["O", 0.4551, 0.4874, 0.873], ["O", 0.8044, 0.3804, 0.7122], ["O", 0.7069, 0.4529, 0.5957], ["O", 0.4284, 0.0337, 0.7836], ["Lu", 0.0529, 0.0998, 0.8146], ["O", 0.5399, 0.5835, 0.6344], ["O", 0.4432, 0.7647, 0.7784], ["Lu", 0.3341, 0.8888, 0.8159], ["Lu", 0.4471, 0.8726, 0.5494], ["Lu", 0.919, 0.0737, 0.6362], ["O", 0.5142, 0.0121, 0.5995], ["O", 0.0736, 0.4938, 0.5102], ["O", 0.8879, 0.9176, 0.9761], ["Lu", 0.849, 0.9023, 0.8396], ["O", 0.7248, 0.1759, 0.5005], ["Lu", 0.6947, 0.6682, 0.8104], ["Lu", 0.3606, 0.1559, 0.8317], ["O", 0.5664, 0.2514, 0.5659], ["Lu", 0.5445, 0.9129, 0.7448], ["Lu", 0.9295, 0.2334, 0.728], ["O", 0.805, 0.6793, 0.5271], ["O", 0.2888, 0.2208, 0.8953], ["O", 0.0545, 0.2274, 0.953], ["O", 0.8691, 0.2655, 0.5774], ["Lu", 0.808, 0.3736, 0.917], ["O", 0.5469, 0.7091, 0.8572], ["Lu", 0.3216, 0.7001, 0.725], ["O", 0.9562, 0.9161, 0.6764], ["O", 0.6122, 0.299, 0.7764], ["O", 0.1727, 0.7745, 0.5124], ["O", 0.069, 0.0885, 0.5941], ["Lu", 0.244, 0.4296, 0.5443], ["Lu", 0.0563, 0.7297, 0.7868], ["O", 0.0155, 0.3965, 0.7582], ["O", 0.6148, 0.4938, 0.5119], ["Lu", 0.3848, 0.9707, 0.6488], ["O", 0.2491, 0.7483, 0.8505], ["Lu", 0.93, 0.7338, 0.6538], ["O", 0.376, 0.4348, 0.5911], ["Lu", 0.9616, 0.0676, 0.9378], ["O", 0.0242, 0.7378, 0.9392], ["Lu", 0.1376, 0.4853, 0.6425], ["O", 0.774, 0.0135, 0.5999], ["O", 0.0546, 0.0732, 0.5006], ["Lu", 0.0293, 0.223, 0.5477], ["O", 0.1403, 0.3303, 0.5913], ["O", 0.4326, 0.9692, 0.8776], ["O", 0.3718, 0.9019, 0.9766], ["O", 0.7237, 0.8474, 0.786], ["O", 0.4883, 0.0534, 0.6951], ["Lu", 0.6525, 0.0714, 0.6599], ["O", 0.7825, 0.3072, 0.8447], ["O", 0.0017, 0.7942, 0.5914], ["O", 0.1961, 0.9913, 0.6603], ["O", 0.6496, 0.9865, 0.9497], ["Lu", 0.7002, 0.1501, 0.8098], ["O", 0.6523, 0.0694, 0.7515], ["O", 0.2124, 0.0188, 0.8384], ["O", 0.8171, 0.1851, 0.9293], ["Lu", 0.1742, 0.2021, 0.6467], ["O", 0.4818, 0.0598, 0.5111], ["Lu", 0.8113, 0.8481, 0.5645], ["O", 0.7214, 0.6162, 0.7184], ["Lu", 0.3654, 0.6343, 0.6098], ["O", 0.9806, 0.9045, 0.7786], ["Lu", 0.3992, 0.6177, 0.825], ["O", 0.8732, 0.1166, 0.7864], ["Lu", 0.482, 0.2014, 0.7384], ["Lu", 0.1254, 0.3337, 0.9037], ["Lu", 0.6047, 0.3933, 0.8388], ["Lu", 0.8184, 0.9579, 0.7372], ["O", 0.5291, 0.2181, 0.8568], ["Lu", 0.1579, 0.9147, 0.595], ["Lu", 0.4179, 0.3477, 0.9188], ["O", 0.8769, 0.3522, 0.4845], ["O", 0.6749, 0.2523, 0.6465], ["Lu", 0.1222, 0.8472, 0.8903], ["O", 0.0726, 0.2773, 0.8382], ["O", 0.4734, 0.6887, 0.5544], ["O", 0.5661, 0.5353, 0.7904], ["O", 0.2117, 0.8281, 0.7562], ["O", 0.4557, 0.8043, 0.6888], ["O", 0.2703, 0.561, 0.7722], ["O", 0.336, 0.2692, 0.7784], ["Lu", 0.9032, 0.5404, 0.7275], ["O", 0.3241, 0.8249, 0.6054], ["O", 0.9556, 0.5347, 0.6538], ["Lu", 0.5334, 0.3779, 0.6269], ["O", 0.8787, 0.3847, 0.9837], ["O", 0.5493, 0.7374, 0.9469], ["O", 0.3682, 0.8851, 0.4789], ["O", 0.3696, 0.4045, 0.4866], ["O", 0.6189, 0.3698, 0.9177], ["O", 0.4809, 0.1773, 0.9525], ["Lu", 0.0533, 0.6624, 0.541], ["Lu", 0.1033, 0.9482, 0.7201], ["O", 0.1656, 0.9866, 0.9463], ["O", 0.1827, 0.5842, 0.5812], ["Lu", 0.7205, 0.3438, 0.5384], ["O", 0.885, 0.8789, 0.4936], ["O", 0.9719, 0.4606, 0.8891], ["O", 0.7672, 0.5626, 0.9473], ["O", 0.6428, 0.8796, 0.5376], ["O", 0.0019, 0.7018, 0.7195], ["O", 0.2434, 0.2261, 0.5145], ["O", 0.2427, 0.4502, 0.9356], ["O", 0.2545, 0.6134, 0.6686], ["O", 0.992, 0.7619, 0.8519], ["O", 0.9873, 0.9996, 0.875], ["Lu", 0.5998, 0.5851, 0.9106], ["Lu", 0.6296, 0.7186, 0.6713], ["O", 0.7004, 0.018, 0.8614], ["Lu", 0.8301, 0.36, 0.6384], ["O", 0.7631, 0.7728, 0.8779], ["Lu", 0.2361, 0.0357, 0.4931], ["O", 0.8971, 0.5898, 0.7962], ["O", 0.3498, 0.17, 0.6295], ["O", 0.7337, 0.5353, 0.8621], ["Lu", 0.8958, 0.6445, 0.8967], ["O", 0.6871, 0.8904, 0.6924], ["O", 0.2833, 0.0062, 0.5555], ["O", 0.1988, 0.3549, 0.687]]}, "definitions": "The barrier for holes is the channel's valence edge less the insulator's, and that for electrons is the insulator's conduction edge less the channel's. By our own rule, the glass's valence edge passes over one filled level for every 20 anions, which in oxides usually puts it 0.2 to 0.7 eV under the highest, and with nitrogen can put it further. Its conduction edge passes over up to as many empty levels that are spread over fewer than ten atoms.", "run_times": ["r²SCAN and HSE06 on the channel's crystal in our DFT code (8 atoms): 46 s on 16 vCPUs (Intel Xeon).", "melt, quench and vibrations of the glass with PET-MAD, 6 runs (100 atoms): 776 to 1,995 s each on 4 vCPUs (AMD EPYC, Intel Xeon).", "r²SCAN relaxation of the glass in our DFT code, 6 runs (100 atoms): 135 to 831 s each on 16 vCPUs (AMD EPYC).", "levels of the glass in our DFT code, once with HSE06 and twice with dielectric-dependent PBE0, 6 runs (100 atoms): 531 to 915 s each on 16 vCPUs (AMD EPYC, Intel Xeon).", "melt and quench of the insulator on the channel with PET-MAD, 10 runs (225 atoms): 947 to 2,657 s each on 16 vCPUs (AMD EPYC).", "r²SCAN relaxation of the stack in our DFT code, 10 runs (225 atoms): 284 to 628 s each on 16 vCPUs (AMD EPYC, Intel Xeon)."]}